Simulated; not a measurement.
{"formula": "MgPd8", "space_group": "I4/mmm", "property": "orbital make-up of the electronic states", "method": {"name": "r²SCAN, with Löwdin's projections of the states", "program": "our DFT code", "known_error": "In our tests on 61 crystals, our DFT code and VASP agreed within 0.05 eV on a centre and 1 point on a share nine times in ten, but another choice of orbitals often changes a share by 10 to 60% of itself, and typically moves a centre by 0.1 eV, or by 0.3 for an early metal's d and 0.7 for a metal's p."}, "notes": ["Our DFT code projects the states on free atoms' orbitals, made orthogonal by Löwdin's method, and our own script averages over energy, so counts and shares are approximate.", "A shell's centre is the mean energy of the middle 80% of its filled states, over all its element's atoms, and its marks are the means around their 10% and 90% points. Its count includes its share of the bonds, so a formally empty shell has one too.", "Energies are from the Fermi level, and states are counted down to −12 eV. A shell may have gaps between its marks, so its centre is a mean and needn't be a level. Weight in a distant band can pull a mark far out, and the centre too.", "Densities of states are of both spins, and are converged to about 5%, except beside narrow peaks and in dips. Those at the Fermi level are averaged over about 0.1 eV, so beside a steep edge they take in its tail.", "The rest of the states lies in shells that aren't named, such as most elements' outer s, or in no orbital, as between the atoms. Most metals' empty p shells aren't projected on, so their neighbours' counts and shares take in part of that weight."], "structure": {"cell": {"a": 8.323, "c": 3.893}, "sites": [["Mg", "2a", 0, 0, 0], ["Pd", "8h", 0.3342, 0.3342, 0], ["Pd", "8i", 0.3322, 0, 0]], "relaxed_in": "r²SCAN", "starting_structure": "a calculated one from the Open Quantum Materials Database"}, "values": {"filled_shells": {"Pd 4d": {"electrons_per_atom": 9.3, "centre_eV": -2.5, "lower_mark_eV": -4.5, "upper_mark_eV": -0.6}}, "states_at_the_fermi_level_per_eV_per_atom": 1.35, "mean_states_per_eV_per_atom_in_ranges_from_the_fermi_level": {"−1.5 to 0 eV": 1.68, "−0.3 to 0 eV": 1.29, "0 to 0.3 eV": 0.88, "0 to 1.5 eV": 0.39}, "shares_at_the_fermi_level_percent": {"Pd 4d": 93, "the rest": 7}, "states_at_the_fermi_level_per_eV_per_atom_of_its_element": {"Pd 4d": 1.42}}, "ground_state": {"method": "r²SCAN", "program": "our DFT code", "energy_above_hull_meV_per_atom": 4, "magnetic_order": "none"}, "notes_on_the_results": {"notes": ["Within 1.5 eV of the Fermi level the density of states, per eV and atom and averaged over about 0.1 eV, is highest (2.23) at −0.60 eV. Within 1.5 eV of the Fermi level it is lowest (0.25) at +0.80 eV."]}, "run_times": {"this_property": ["Our DFT code, r²SCAN single point with density of states (9 atoms, 10×10×10 k-mesh, 19×19×19 k-mesh for the density of states): 33 s on 16 vCPUs (AMD EPYC)."]}}